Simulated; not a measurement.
{"material": "amorphous SiO₂/largely crystalline HfO₂ with an oxide layer of 50% Cs and 50% Gd", "family": "dipole layers between amorphous silica and largely crystalline hafnia", "design": {"dopant": "Gd", "codopant": "Cs", "share": 50}, "added_cations_1e14_per_cm2": {"Cs": 3.63, "Gd": 3.63}, "method": "Learned potentials made this structure. NEP89 quenched the two films, and PET-MAD relaxed them, and then, with every mass set to 25 u, melted the middle of the stack at 5000 K, held it at 3200 K for 4.5 ps, cooled it to 1400 K in 9 ps and then to 100 K, and relaxed it. r²SCAN in VASP at 420 eV (PAW, Γ point, dipole correction) then relaxed it for up to 12 steps, towards 0.12 eV/Å. Atoms tagged 0 stayed where the potentials put them, and those tagged 2 moved as one body. A threshold shift is the vacuum step of a blank, which is the same stack with a layer of HfO₂, less this stack's. The learned potential is poor for open 4f shells, so it melted Y in place of Gd, and only the DFT relaxation tells the two apart. There Gd is trivalent, with its 4f electrons held in the core, so their levels are left out of the gap. Our DFT code has no PAW file of Eu, Gd or Yb with 4f in the core, so VASP calculated these cells. The undoped ones are our DFT code's.", "check_against_measurements": "This method missed its check: for six elements, differences between mean shifts were 0.32 V off, where 0.25 was allowed and predicting no change gives 0.44. That supports a large change's direction, and not its size. The other quantities are unchecked. No measured shift was compared for Cs. Measured with Gd alone, in other stacks: about −0.35 V from a cap of unknown dose, though +0.11 V without the gate's silicon overlayer (Caraveo-Frescas et al., Applied Physics Letters, 2012).", "limits": "There is no silicon channel, gate metal or fixed charge, and the layer was put at the interface by hand. The potentials have no explicit long-range electrostatics. PET-MAD's energies favour large dipoles more than r²SCAN's do, so it probably exaggerates differences between layers. The slab's free faces can set its gap. The melt's height is fixed by an assumed volume for each oxide, which the added thickness mostly repeats.", "note": "This is one small glass. Its step scatters from glass to glass by 0.6 to 1.2 V, depending on the layer, so only the mean of many is a prediction. A state's shares are of its weight inside VASP's PAW spheres, and another division would give other shares.", "zero_of_the_shifts": "The blank only adds HfO₂ to HfO₂, which should shift nothing, yet its vacuum step lies 0.26 ± 0.05 V from that of the stack with no layer, for an unknown cause. So the zero of these shifts is unsure by about that much, and those from the blank were mostly more negative than the measured ones.", "threshold_shift_of_all_cells_V": {"mean": -1.103, "standard_error": 0.09, "cells": 126, "mean_from_the_stack_with_no_layer": -0.842}, "r2SCAN": {"vacuum_step_hafnia_less_silica_eV": 1.449, "slab_gap_eV": 1.898, "highest_filled_state_shares": {"O": 0.94, "Si": 0.0, "Hf": 0.06, "Gd": 0.0, "Cs": 0.0}, "lowest_empty_state_shares": {"O": 0.59, "Si": 0.35, "Hf": 0.0, "Gd": 0.06, "Cs": 0.0}, "threshold_shift_V": -2.725, "largest_force_left_eV_per_angstrom": 0.106, "dopants": {"Cs": {"effective_coordination_number": 5.94, "oxygen_bond_angstrom": 3.135, "share_of_its_oxygens_on_Si": 0.72, "share_of_its_oxygens_on_Hf": 0.48}, "Gd": {"effective_coordination_number": 5.48, "oxygen_bond_angstrom": 2.305, "share_of_its_oxygens_on_Si": 0.39, "share_of_its_oxygens_on_Hf": 0.7}}, "Si_O_Si_bridges": 41, "oxygens_on_one_Si": 13, "O_O_bonds": 0}, "structure_from_the_learned_potentials": {"cell_angstrom": [10.5, 10.5, 30.0], "elements": "O O O O O O Si O Si Si Si O O O O O Si Si Si O O O O O O Si Si Si O O O Si O O O O Si O O O O Si O O O O Si Si O O Si Si O O Si O O O O O Si Si Si Si O O O Si O O O Si O O Hf O O Hf Hf Hf O O O Hf O O O O Hf O O O Hf O O Hf O O O O Hf O Hf O O Hf O O O O O O Hf Hf Hf O Hf Hf O O O Hf Hf O Hf O O O Hf O Hf O O O O O O O O Hf Hf O O Hf Gd O Cs Cs Gd Cs O O Gd O Cs O O O Gd O", "tags": "0100011001001011101011011001110111101000011011110111000011000001101010102222111211211221221221212221112212222111221111111222111212112121212222111111111111111111", "positions_angstrom": [[2.609, 7.785, 8.259], [5.651, 2.741, 12.139], [5.663, 5.964, 8.476], [4.306, 8.141, 6.311], [8.296, 1.01, 6.148], [9.76, 6.458, 11.544], [0.802, 0.883, 15.657], [8.242, 5.737, 7.471], [5.286, 4.387, 8.41], [10.371, 3.45, 14.009], [10.488, 8.053, 6.425], [6.395, 3.799, 7.4], [3.11, 3.273, 11.119], [2.153, 3.563, 5.691], [5.386, 3.77, 9.874], [1.367, 9.826, 9.321], [2.27, 3.965, 12.362], [8.825, 5.439, 5.985], [1.289, 8.218, 9.068], [3.838, 4.085, 7.748], [9.442, 8.551, 14.99], [3.466, 6.003, 14.771], [0.274, 1.742, 5.981], [0.229, 4.713, 14.978], [4.674, 1.24, 10.109], [6.728, 1.001, 6.478], [0.624, 3.317, 6.225], [8.198, 6.912, 11.285], [7.291, 5.752, 11.906], [9.566, 10.082, 10.502], [6.477, 1.127, 8.106], [5.687, 0.294, 9.247], [0.866, 3.234, 12.715], [6.776, 10.009, 10.147], [10.423, 2.128, 15.002], [6.797, 8.0, 7.495], [10.428, 3.07, 9.122], [1.538, 8.068, 5.907], [9.853, 0.628, 8.175], [2.889, 5.972, 6.236], [6.051, 10.086, 6.054], [3.739, 4.423, 14.978], [0.695, 1.846, 9.835], [4.785, 4.361, 5.331], [0.965, 10.248, 14.454], [9.175, 3.608, 9.84], [0.452, 8.675, 14.476], [0.121, 0.312, 9.558], [9.567, 6.902, 5.687], [1.379, 7.504, 10.495], [8.053, 10.062, 11.195], [0.796, 6.824, 11.863], [9.976, 4.324, 5.655], [4.895, 9.647, 8.375], [7.15, 6.618, 8.288], [6.222, 2.207, 5.494], [2.7, 4.084, 16.205], [5.207, 3.927, 15.446], [7.487, 4.775, 5.222], [0.604, 3.731, 7.779], [3.409, 4.463, 6.214], [5.507, 8.925, 7.057], [6.265, 3.812, 5.78], [4.654, 2.697, 10.913], [7.833, 7.004, 9.688], [0.049, 7.833, 8.077], [7.958, 0.915, 12.014], [2.859, 7.511, 6.675], [1.822, 5.535, 12.047], [9.984, 9.557, 6.076], [10.339, 0.196, 16.802], [9.77, 0.587, 6.568], [8.884, 3.637, 22.764], [1.891, 8.888, 22.771], [7.135, 10.301, 23.249], [3.635, 1.242, 24.778], [10.442, 4.691, 21.142], [2.395, 2.78, 17.921], [0.412, 5.676, 19.51], [5.386, 2.388, 24.352], [0.322, 2.682, 17.822], [3.792, 5.12, 21.095], [3.64, 8.933, 24.729], [0.238, 0.754, 18.822], [9.492, 7.236, 19.631], [1.888, 6.166, 22.961], [7.137, 6.492, 24.774], [5.551, 5.316, 18.793], [7.136, 5.051, 23.248], [1.887, 3.638, 22.767], [4.022, 8.016, 19.728], [5.39, 3.635, 22.765], [3.636, 10.3, 23.253], [8.856, 9.917, 18.887], [8.886, 8.886, 22.768], [5.421, 9.184, 20.55], [0.138, 6.492, 24.776], [5.385, 0.914, 22.964], [7.137, 1.243, 24.774], [2.058, 1.349, 19.26], [5.932, 3.697, 17.288], [3.096, 6.688, 17.482], [8.886, 2.389, 24.349], [3.638, 3.683, 24.723], [9.007, 4.697, 19.026], [1.889, 7.637, 24.354], [1.887, 0.915, 22.963], [0.136, 1.243, 24.776], [3.638, 6.49, 24.774], [3.284, 3.738, 13.583], [1.307, 7.952, 15.665], [6.959, 7.76, 20.219], [0.137, 10.302, 23.252], [3.637, 5.051, 23.248], [8.789, 8.835, 20.641], [2.186, 1.374, 16.306], [3.564, 6.107, 19.355], [1.871, 6.08, 16.154], [7.198, 4.881, 21.052], [7.874, 7.522, 17.478], [6.971, 2.375, 20.396], [5.387, 7.638, 24.35], [1.887, 2.388, 24.352], [0.136, 8.934, 24.727], [2.008, 8.986, 20.495], [3.628, 10.09, 21.141], [5.74, 10.357, 18.99], [8.886, 0.912, 22.961], [7.523, 6.257, 18.879], [5.385, 8.886, 22.765], [7.398, 0.925, 19.141], [7.26, 10.19, 21.109], [5.387, 6.163, 22.959], [0.148, 9.853, 21.044], [7.134, 8.934, 24.724], [9.331, 1.784, 19.859], [7.137, 3.685, 24.726], [4.418, 2.955, 18.438], [0.134, 3.685, 24.723], [0.136, 5.053, 23.249], [8.887, 7.638, 24.352], [8.888, 6.165, 22.962], [1.752, 6.99, 20.216], [8.73, 3.535, 20.714], [9.867, 8.366, 17.323], [0.164, 6.028, 17.392], [3.78, 9.494, 16.913], [7.727, 0.575, 14.872], [5.268, 3.664, 20.565], [6.934, 6.774, 14.811], [2.066, 4.618, 18.902], [1.153, 9.312, 18.71], [9.509, 4.1, 16.876], [8.836, 3.522, 13.531], [4.54, 7.334, 11.173], [0.881, 7.905, 13.063], [7.191, 2.14, 17.49], [7.464, 4.922, 17.026], [7.698, 3.371, 11.767], [7.987, 8.496, 11.825]]}, "structure_after_r2SCAN": {"cell_angstrom": [10.5, 10.5, 30.0], "elements": "O O O O O O Si O Si Si Si O O O O O Si Si Si O O O O O O Si Si Si O O O Si O O O O Si O O O O Si O O O O Si Si O O Si Si O O Si O O O O O Si Si Si Si O O O Si O O O Si O O Hf O O Hf Hf Hf O O O Hf O O O O Hf O O O Hf O O Hf O O O O Hf O Hf O O Hf O O O O O O Hf Hf Hf O Hf Hf O O O Hf Hf O Hf O O O Hf O Hf O O O O O O O O Hf Hf O O Hf Gd O Cs Cs Gd Cs O O Gd O Cs O O O Gd O", "tags": "0100011001001011101011011001110111101000011011110111000011000001101010102222111211211221221221212221112212222111221111111222111212112121212222111111111111111111", "positions_angstrom": [[2.609, 7.785, 8.259], [5.671, 2.737, 12.134], [5.663, 5.964, 8.476], [4.306, 8.141, 6.311], [8.296, 1.01, 6.148], [9.767, 6.411, 11.561], [1.012, 0.714, 15.665], [8.242, 5.737, 7.471], [5.286, 4.387, 8.41], [10.489, 3.273, 14.036], [10.488, 8.053, 6.425], [6.395, 3.799, 7.4], [3.128, 3.206, 11.091], [2.153, 3.563, 5.691], [5.379, 3.748, 9.856], [1.345, 9.779, 9.367], [2.284, 3.823, 12.366], [8.825, 5.439, 5.985], [1.294, 8.174, 9.092], [3.838, 4.085, 7.748], [9.636, 8.371, 15.007], [3.671, 5.81, 14.723], [0.274, 1.742, 5.981], [0.423, 4.546, 14.939], [4.706, 1.216, 10.111], [6.728, 1.001, 6.478], [0.624, 3.317, 6.225], [8.208, 6.862, 11.286], [7.316, 5.691, 11.912], [9.547, 10.099, 10.506], [6.477, 1.127, 8.106], [5.704, 0.268, 9.253], [0.892, 3.054, 12.668], [6.811, 9.995, 10.126], [10.599, 1.941, 15.001], [6.797, 8.0, 7.495], [10.461, 3.073, 9.142], [1.538, 8.068, 5.907], [9.853, 0.628, 8.175], [2.889, 5.972, 6.236], [6.051, 10.086, 6.054], [3.887, 4.218, 14.954], [0.722, 1.825, 9.814], [4.785, 4.361, 5.331], [1.16, 10.08, 14.452], [9.193, 3.584, 9.855], [0.644, 8.511, 14.493], [0.12, 0.298, 9.565], [9.567, 6.902, 5.687], [1.376, 7.372, 10.464], [8.048, 10.015, 11.216], [0.82, 6.711, 11.856], [9.976, 4.324, 5.655], [4.895, 9.647, 8.375], [7.15, 6.618, 8.288], [6.222, 2.207, 5.494], [2.861, 3.924, 16.195], [5.352, 3.698, 15.411], [7.487, 4.775, 5.222], [0.604, 3.731, 7.779], [3.409, 4.463, 6.214], [5.507, 8.925, 7.057], [6.265, 3.812, 5.78], [4.68, 2.671, 10.905], [7.858, 6.965, 9.684], [0.049, 7.833, 8.077], [7.933, 0.84, 12.079], [2.859, 7.511, 6.675], [1.796, 5.385, 12.035], [9.984, 9.557, 6.076], [10.577, 0.01, 16.815], [9.77, 0.587, 6.568], [9.12, 3.455, 22.74], [2.127, 8.706, 22.747], [7.37, 10.119, 23.225], [3.87, 1.06, 24.754], [10.674, 4.504, 21.123], [2.591, 2.607, 17.92], [0.621, 5.495, 19.512], [5.622, 2.207, 24.328], [0.541, 2.474, 17.809], [4.016, 4.975, 21.082], [3.876, 8.751, 24.705], [0.467, 0.56, 18.843], [9.71, 7.047, 19.637], [2.123, 5.984, 22.937], [7.373, 6.31, 24.749], [5.752, 5.1, 18.788], [7.372, 4.869, 23.224], [2.123, 3.456, 22.743], [4.252, 7.827, 19.745], [5.625, 3.453, 22.741], [3.871, 10.119, 23.228], [9.087, 9.734, 18.896], [9.122, 8.704, 22.743], [5.653, 8.992, 20.557], [0.374, 6.31, 24.752], [5.621, 0.732, 22.94], [7.372, 1.061, 24.75], [2.283, 1.175, 19.237], [6.108, 3.511, 17.268], [3.368, 6.512, 17.461], [9.121, 2.207, 24.325], [3.873, 3.502, 24.699], [9.232, 4.512, 19.019], [2.124, 7.455, 24.329], [2.122, 0.734, 22.939], [0.372, 1.062, 24.752], [3.874, 6.308, 24.75], [3.313, 3.57, 13.569], [1.546, 7.751, 15.614], [7.187, 7.576, 20.234], [0.372, 10.121, 23.228], [3.872, 4.869, 23.223], [9.014, 8.649, 20.65], [2.411, 1.22, 16.267], [3.766, 5.94, 19.364], [2.098, 5.911, 16.199], [7.439, 4.708, 21.002], [8.045, 7.322, 17.533], [7.226, 2.183, 20.433], [5.623, 7.456, 24.325], [2.122, 2.207, 24.327], [0.371, 8.752, 24.703], [2.245, 8.79, 20.516], [3.862, 9.896, 21.12], [5.993, 10.164, 18.996], [9.122, 0.731, 22.937], [7.715, 6.046, 18.941], [5.62, 8.704, 22.74], [7.635, 0.744, 19.185], [7.498, 10.004, 21.092], [5.623, 5.981, 22.935], [0.375, 9.675, 21.025], [7.37, 8.752, 24.7], [9.562, 1.616, 19.838], [7.372, 3.503, 24.701], [4.601, 2.76, 18.383], [0.369, 3.503, 24.698], [0.372, 4.871, 23.225], [9.123, 7.456, 24.328], [9.123, 5.983, 22.937], [1.968, 6.809, 20.175], [8.962, 3.354, 20.714], [10.072, 8.162, 17.376], [0.399, 5.844, 17.384], [4.02, 9.344, 16.989], [7.887, 0.354, 14.974], [5.464, 3.446, 20.54], [7.16, 6.593, 14.923], [2.28, 4.449, 18.877], [1.395, 9.135, 18.728], [9.677, 3.886, 16.875], [8.926, 3.372, 13.639], [4.524, 6.917, 11.929], [1.011, 7.789, 13.033], [7.371, 1.97, 17.525], [7.631, 4.727, 17.031], [7.766, 3.289, 11.862], [8.0, 8.446, 11.809]]}, "run_times": ["melt and quench of 2 cells with the learned potential PET-MAD, 64 runs (160 atoms): 2,176 to 5,678 s each on 4 vCPUs (AMD EPYC, Intel Xeon).", "r²SCAN relaxation in VASP, 126 runs (160 atoms): 1,190 to 7,216 s each on 16 vCPUs (AMD EPYC, Intel Xeon).", "HSE06 single point in VASP, 4 runs (160 atoms): 1,273 to 1,780 s each on 16 vCPUs (AMD EPYC, Intel Xeon)."]}